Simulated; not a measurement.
{"formula": "Y3Ga5O12", "space_group": "Ia-3d", "property": "relaxed structure and ground state", "method": {"name": "SCAN", "program": "VASP 6.6.1", "in_general": "The crystal is relaxed with density functional theory in VASP, a plane-wave PAW code, using SCAN, a meta-GGA functional, with spin. DFT starts from a learned potential's guess (PET-MAD or PET-OMat) where that lies near the starting structure, and from the starting structure too where the guess goes far. A few collinear magnetic orders are tried wherever a moment survives, and the relaxation keeps the starting symmetry unless such an order lowers it. All this is at 0 K, for perfectly ordered crystals, without zero-point energy, spin–orbit coupling, a Hubbard U or long-range dispersion forces. VASP gives the energies, forces and stresses, and our own optimiser moves the atoms and the cell, with the stress corrected for the finite cutoff."}, "structure": {"cell": {"a": 12.277}, "sites": [["Y", "24c", 0.125, 0, 0.25], ["Ga", "16a", 0, 0, 0], ["Ga", "24d", 0.375, 0, 0.25], ["O", "96h", 0.0275, 0.0555, 0.65]], "relaxed_in": "SCAN", "starting_structure": "a measured one from the Crystallography Open Database", "before_relaxation": {"space_group": "Ia-3d", "cell": {"a": 12.273}, "sites": [["Y", "24c", 0.125, 0, 0.25], ["Ga", "16a", 0, 0, 0], ["Ga", "24d", 0.375, 0, 0.25], ["O", "96h", 0.0274, 0.0546, 0.6493]]}}, "values": {"volume_Å3_per_atom": 11.57, "density_g_per_cm3": 5.8, "formation_energy_eV_per_atom": -2.807, "band_gap_eV": 4.15, "least_direct_gap_eV": 4.15, "magnetic_order": "none"}, "measured": ["Measured at an unlisted temperature: a = 12.273 Å (Nakatsuka et al., Acta Crystallographica B, 1995; COD 2101373). The relaxed volume is 0.1% larger. In the measured cell, the relaxed fractional coordinates put every atom within 0.02 Å of its measured place."], "notes_on_the_results": {"notes": ["Relaxed Y₃Ga₅O₁₂: space group Ia-3d, 80 atoms in the primitive cell, 11.57 Å³ per atom, 5.80 g/cm³", "Neighbours: Y has 8 O (4 at 2.34 and 4 at 2.43 Å). Ga1 has 6 O at 1.99 Å [GaO₆ octahedron, angles 84 to 96°]. Ga2 has 4 O at 1.85 Å [GaO₄ tetrahedron, angles 99 to 115°]. O has 2 Ga at 1.85 and 1.99 Å (127° apart) and 2 Y at 2.34 and 2.43 Å. The shortest Y–Ga distance is 3.07 Å, Ga–Ga 3.43 Å and Y–Y 3.76 Å.", "Formation energy: −2.807 eV per atom, from hcp Y (space group P6_3/mmc, ferromagnetic in SCAN, unlike the real metal), α-Ga (space group Cmce) and O₂ molecules.", "Magnetism: no moments survive from a start with parallel spins.", "Band gap (SCAN): 4.15 eV, direct, at Γ."]}, "run_times": {"this_calculation": ["The learned potential PET-MAD, first guess at the structure, which DFT may not use (80 atoms): 13 s on 4 vCPUs (AMD EPYC).", "VASP, SCAN single point, 2 runs (80 atoms): 76 min (2×2×2 k-mesh, spin-polarised, light settings) and 3.4 h (3×3×3 k-mesh) on 16 vCPUs (AMD EPYC).", "The learned potential PET-OMat, finite-difference Hessian to precondition DFT's relaxation (80 atoms): 11 s on 4 vCPUs (Intel Xeon).", "VASP, SCAN relaxation (80 atoms, 2×2×2 k-mesh, 3 steps): 1.8 h on 16 vCPUs (AMD EPYC).", "VASP, SCAN single point with band energies (80 atoms, 3×3×3 k-mesh, bands at 10 k-points): 4.8 h on 16 vCPUs (AMD EPYC).", "Together these used 181 vCPU-hours."]}}